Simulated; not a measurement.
{"material": "amorphous Si₇₀Na₃₀ oxide", "family": "silicate glasses and oxynitrides", "design": {"base": "Si", "second": "Na", "second_percent": 30, "third": null, "third_percent": 0, "fourth": null, "fourth_percent": 0, "nitrogen": 0}, "nominal_atomic_percent": {"Na": 11.76, "O": 60.78, "Si": 27.45}, "method": "One cell of this glass, which learned potentials quenched from the melt and DFT then relaxed. One cell's values scatter about the glass's. Springs kept the hot anions from pairing. So fast a quench leaves more disorder than a real glass has, and the composition may really crystallise or unmix. VASP then calculated the cells in r²SCAN+rVV10 at one k-point, without spin. A cell counts as relaxed if no force is over 0.15 eV/Å. A learned potential proposes how the ions follow a strain or a field, and directions in which it slides are pinned. That can leave one cell's modulus a fifth too high. The moduli are Voigt's averages, an upper bound. Neighbours are counted within 1.32 times the cation's usual distance to its three nearest anions, and their means are over the cations. The mean bond length averages each kind of bond's median. The formation energy is from the elements' crystals and molecules, whose runs had their own cutoff and k-meshes, with no correction. The electrons' responses are plain r²SCAN's. The spectrum is of independent electrons on a finer mesh, with the empty bands raised by HSE06's shift. Tauc's line is fitted where α is 30,000 to 200,000 per cm, and no gap is given where it ends well below the cells' lowest transitions. The index is at 633 nm, from ε∞ in a finite field, with that spectrum's dispersion.", "check_against_measurements": {"summary": "Against measurements on dense films and bulk glasses of oxides and oxynitrides, this method's mean error, and its root-mean-square error in a change, were: density 1% low and 5% (45 cases); Young's modulus 18% low and 21% (29 cases); index 1% high and 3% (34 cases); dielectric constant κ 3% low and 37% (76 cases); Tauc gap 13% low and 23% (31 cases, and 1 with no value). Over amorphous materials of all sorts, they were 1% high and 2% for 50 bond lengths, and 1% high and 13% for 53 coordination numbers. No formation energy or thermal conductivity was compared.", "properties": {"density": {"bar": "met", "least_change_taken_as_resolved": "12%"}, "Young's modulus": {"bar": "missed, with an error in a change of 21% (23% among films), against a bar of 11% and 64% for predicting no change", "least_change_taken_as_resolved": "26%"}, "refractive index": {"bar": "missed, with an error in a change of 4.1% among films, against a bar of 3.5% and 19% for predicting no change", "least_change_taken_as_resolved": "7%"}, "dielectric constant κ": {"bar": "missed, with an error in a change of 37% (45% among films), against a bar of 15% and 90% for predicting no change", "least_change_taken_as_resolved": "57%"}, "Tauc gap": {"bar": "missed, with an error in a change of 23%, against a bar of 9% and 39% for predicting no change", "least_change_taken_as_resolved": "26%"}, "mean bond length": {"bar": "missed, with an error in a change of 2.7% among films, against a bar of 2% and 22% for predicting no change", "least_change_taken_as_resolved": "4%"}, "mean coordination number": {"bar": "missed, with an error in a change of 13% (15% among films), against a bar of 10% and 69% for predicting no change", "least_change_taken_as_resolved": "17%"}}}, "atoms_in_the_cell": {"Na": 12, "O": 62, "Si": 28}, "density_g_per_cm3": 2.332, "youngs_modulus_gpa": 60.962, "mean_coordination": 4.4, "mean_bond_length_angstrom": 1.922, "formation_energy_ev_per_atom": -2.851, "static_dielectric_constant": 5.271, "refractive_index": 1.483, "tauc_gap_ev": 5.987, "bulk_modulus_gpa": 40.635, "shear_modulus_gpa": 24.386, "electronic_dielectric_constant": 2.172, "hse06_gap_between_levels_at_gamma_ev": 5.573, "failures": [], "structure_from_the_learned_potential": {"cubic_cell_side_angstrom": 11.421, "positions_angstrom": {"Na": [[5.374, 9.929, 9.42], [7.906, 2.269, 3.226], [6.855, 10.006, 2.296], [4.593, 3.371, 2.581], [6.868, 0.982, 0.188], [7.292, 3.761, 5.86], [3.458, 0.859, 8.434], [4.228, 5.824, 8.344], [10.624, 4.672, 8.86], [2.928, 9.217, 11.092], [8.974, 7.3, 8.357], [2.185, 3.823, 6.16]], "O": [[11.054, 4.337, 6.299], [2.032, 9.223, 3.46], [2.183, 7.17, 8.068], [10.273, 10.233, 8.076], [6.61, 4.057, 3.749], [3.493, 3.156, 4.495], [1.8, 8.752, 6.006], [4.595, 8.606, 4.126], [6.084, 6.476, 4.764], [11.074, 6.896, 8.834], [3.802, 1.378, 1.351], [10.45, 2.469, 10.864], [1.509, 4.565, 10.422], [1.398, 1.455, 0.269], [1.003, 11.076, 5.037], [1.049, 9.216, 9.269], [7.498, 2.937, 9.395], [7.055, 10.881, 5.832], [9.125, 9.653, 10.329], [11.396, 0.122, 9.974], [8.74, 8.768, 6.101], [1.672, 7.18, 10.653], [4.976, 7.591, 9.442], [8.529, 0.568, 9.139], [3.389, 2.589, 10.46], [3.692, 0.547, 3.848], [3.445, 7.778, 1.858], [6.358, 5.31, 10.065], [11.411, 5.105, 3.736], [4.132, 10.208, 2.071], [7.68, 9.673, 8.154], [0.196, 1.866, 6.162], [2.76, 1.276, 6.197], [3.349, 11.341, 10.546], [5.351, 11.416, 7.8], [3.846, 7.029, 6.108], [10.334, 4.019, 1.554], [7.523, 7.646, 10.296], [8.709, 8.198, 3.659], [4.894, 5.669, 2.598], [1.35, 6.165, 5.714], [8.329, 5.186, 8.269], [10.125, 6.68, 5.425], [10.058, 6.609, 2.059], [5.604, 7.067, 0.513], [7.318, 1.734, 7.093], [2.969, 4.012, 8.222], [6.048, 0.636, 2.462], [5.332, 1.546, 5.592], [1.098, 2.368, 9.231], [0.944, 5.702, 1.35], [3.39, 5.595, 0.462], [7.448, 6.282, 2.482], [6.076, 8.486, 6.365], [8.879, 4.557, 10.834], [8.387, 8.475, 1.198], [1.239, 11.285, 7.657], [9.231, 2.757, 5.093], [11.019, 8.968, 4.565], [6.719, 10.059, 11.348], [8.28, 2.422, 1.023], [9.684, 2.581, 7.765]], "Si": [[7.345, 9.477, 6.564], [3.828, 1.714, 4.986], [1.009, 7.566, 9.179], [8.285, 1.977, 8.356], [1.104, 9.509, 4.752], [7.867, 8.998, 11.157], [11.024, 5.312, 2.166], [11.3, 5.569, 5.275], [4.36, 6.528, 1.352], [6.175, 0.643, 6.64], [2.33, 3.439, 9.526], [9.389, 3.317, 0.401], [6.328, 5.546, 3.419], [7.766, 4.568, 9.604], [1.256, 0.68, 6.253], [9.677, 8.161, 4.942], [1.837, 5.761, 0.02], [0.304, 10.551, 8.753], [3.542, 8.983, 2.94], [10.288, 2.832, 6.223], [8.647, 7.321, 2.288], [5.148, 7.651, 5.333], [2.268, 7.28, 6.469], [6.056, 6.907, 10.356], [3.004, 1.237, 11.352], [4.5, 0.368, 2.445], [8.905, 10.438, 8.937], [0.325, 1.622, 10.481]]}}, "structure_relaxed_by_dft": {"cubic_cell_side_angstrom": 11.352, "positions_angstrom": {"Na": [[5.356, 9.941, 9.37], [7.834, 2.223, 3.246], [6.893, 9.921, 2.316], [4.61, 3.328, 2.504], [6.836, 0.959, 0.19], [7.283, 3.842, 5.931], [3.419, 0.846, 8.349], [4.21, 5.823, 8.306], [10.537, 4.618, 8.833], [3.088, 9.036, 10.894], [8.893, 7.238, 8.23], [2.165, 3.82, 6.087]], "O": [[10.992, 4.317, 6.326], [2.011, 9.143, 3.429], [2.153, 7.108, 8.051], [10.207, 10.209, 7.994], [6.558, 3.975, 3.801], [3.44, 3.17, 4.39], [1.807, 8.72, 5.994], [4.567, 8.529, 4.094], [6.093, 6.436, 4.766], [10.963, 6.831, 8.805], [3.836, 1.354, 1.298], [10.379, 2.51, 10.777], [1.518, 4.525, 10.347], [1.409, 1.471, 0.248], [0.996, 11.019, 4.991], [1.015, 9.153, 9.225], [7.392, 2.922, 9.367], [7.016, 10.837, 5.746], [9.104, 9.576, 10.262], [11.3, 0.145, 9.911], [8.666, 8.715, 6.082], [1.645, 7.128, 10.624], [4.821, 7.621, 9.505], [8.458, 0.577, 9.143], [3.397, 2.549, 10.336], [3.671, 0.542, 3.8], [3.42, 7.689, 1.835], [6.241, 5.312, 9.947], [11.349, 5.016, 3.749], [4.121, 10.122, 2.035], [7.609, 9.658, 8.114], [0.162, 1.845, 6.137], [2.739, 1.316, 6.138], [3.329, 11.233, 10.441], [5.289, 11.334, 7.692], [3.825, 6.958, 6.091], [10.251, 4.03, 1.535], [7.444, 7.617, 10.161], [8.621, 8.168, 3.628], [4.889, 5.613, 2.62], [1.325, 6.148, 5.683], [8.21, 5.123, 8.153], [10.016, 6.618, 5.39], [10.071, 6.605, 2.094], [5.64, 7.004, 0.565], [7.262, 1.727, 7.061], [2.98, 4.007, 8.124], [6.055, 0.608, 2.463], [5.296, 1.588, 5.523], [1.092, 2.364, 9.135], [1.008, 5.612, 1.388], [3.431, 5.527, 0.431], [7.471, 6.151, 2.5], [6.01, 8.457, 6.352], [8.774, 4.574, 10.751], [8.335, 8.353, 1.155], [1.265, 11.219, 7.615], [9.147, 2.789, 5.092], [10.946, 8.899, 4.554], [6.693, 10.004, 11.283], [8.198, 2.43, 1.018], [9.614, 2.569, 7.769]], "Si": [[7.279, 9.451, 6.527], [3.793, 1.739, 4.911], [0.97, 7.505, 9.154], [8.204, 1.969, 8.339], [1.099, 9.449, 4.726], [7.829, 8.931, 11.068], [10.994, 5.274, 2.182], [11.212, 5.528, 5.271], [4.368, 6.456, 1.362], [6.123, 0.662, 6.554], [2.337, 3.421, 9.425], [9.301, 3.334, 0.39], [6.32, 5.466, 3.444], [7.656, 4.555, 9.522], [1.25, 0.688, 6.21], [9.59, 8.112, 4.914], [1.862, 5.703, 0.033], [0.305, 10.499, 8.699], [3.517, 8.906, 2.902], [10.207, 2.825, 6.225], [8.617, 7.246, 2.28], [5.118, 7.594, 5.313], [2.252, 7.24, 6.454], [5.973, 6.903, 10.308], [3.009, 1.209, 11.247], [4.504, 0.343, 2.415], [8.856, 10.388, 8.89], [0.319, 1.644, 10.404]]}}, "run_times": ["melt and quench on the learned potential PET-MAD-S 1.6 (with VASP's single points, to correct its pressure), 6 runs (102 atoms): 3,585 to 5,004 s each on 4 vCPUs (AMD EPYC, Intel Xeon).", "r²SCAN+rVV10 relaxation in VASP, 6 runs (102 atoms): 638 to 1,547 s each on 16 vCPUs (AMD EPYC, Intel Xeon).", "r²SCAN response to a field in VASP, 4 runs (102 atoms): 1,734 to 2,441 s each on 16 vCPUs (AMD EPYC).", "r²SCAN response to a field in VASP (again, by damped steps, as the Born charges had missed their sum rule), 2 runs (102 atoms): 2,360 to 3,085 s each on 16 vCPUs (AMD EPYC).", "r²SCAN+rVV10 force constants in VASP, 4 runs (102 atoms): 870 to 1,623 s each on 16 vCPUs (AMD EPYC, Intel Xeon).", "r²SCAN+rVV10 elastic constants in VASP, 6 runs (102 atoms): 1,484 to 4,879 s each on 16 vCPUs (AMD EPYC, Intel Xeon).", "HSE06 levels in VASP, 4 runs (102 atoms): 142 to 155 s each on 16 vCPUs (AMD EPYC, Intel Xeon).", "r²SCAN optical spectrum in VASP, 4 runs (102 atoms): 562 to 1,079 s each on 16 vCPUs (AMD EPYC)."]}